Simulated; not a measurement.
{"formula": "Li8TaNb7O24", "space_group": "R3", "property": "point defect", "of": {"defect": "Li vacancy", "site": ["Li", "3a", 0, 0, 0]}, "method": {"name": "r²SCAN supercell at one k-point, searched from several starting structures in PBEsol, corrected for its size, and set against HSE06's band edges, with the energies of the states that are stable or nearly so from a larger supercell of 160 atoms", "program": "VASP 6.6.1, with our DFT code for the band edges and the permittivity, and pydefect 0.10.1 for the correction", "known_error": "This sort of defect wasn't checked systematically, but donors' levels deeper than 0.1 eV were 0.4 eV from measured ones on average, and anion vacancies' 0.6 eV; formation energies were 0.5 eV off for Schottky and Frenkel pairs, nearly all in halides, and a like calculation of neutral oxygen vacancies was 0.8 eV off; those tests had no larger supercell."}, "notes": ["But for a few atoms, the crystal's cell is nearly 4 copies of a smaller one. The smaller cell's bands and phonon branches are folded into this one's zone, so a gap may be direct, or a state or mode lie at Γ, only by that folding.", "The remaining notes are on the crystal's structure and ground state.", "In a wide-gap oxide of Ti, V, Nb, Ta, Mo or W, the gap in r²SCAN is typically 0 to 15% below the measured edge of absorption, by our tests."], "caution": "Some of these results are doubtful; see the notes after them.", "structure": {"cell": {"a": 10.274, "c": 13.874}, "sites": [["Li", "3a", 0, 0, 0], ["Li", "3a", 0, 0, 0.4978], ["Li", "9b", 0.0001, 0.4999, 0.4984], ["Li", "9b", 0.1666, 0.8326, 0.3323], ["Ta", "3a", 0, 0, 0.7836], ["Nb", "3a", 0, 0, 0.2802], ["Nb", "9b", 0.0021, 0.5017, 0.281], ["Nb", "9b", 0.1666, 0.8334, 0.1135], ["O", "9b", 0.0222, 0.1717, 0.2171], ["O", "9b", 0.022, 0.3508, 0.7168], ["O", "9b", 0.0225, 0.6721, 0.2174], ["O", "9b", 0.0237, 0.8515, 0.7173], ["O", "9b", 0.1494, 0.4777, 0.217], ["O", "9b", 0.1497, 0.6719, 0.7173], ["O", "9b", 0.1616, 0.0185, 0.8834], ["O", "9b", 0.1615, 0.1445, 0.3839]], "relaxed_in": "r²SCAN", "starting_structure": "an ordered model of a disordered alloy, made by putting other elements into a structure from the Materials Project or the Crystallography Open Database and relaxing it with the learned potential PET-OMat"}, "values": {"host_band_gap_eV": 5.04, "stable_charges": null, "transition_levels": [{"charges": "+2/+1", "above_valence_band_eV": null, "below_conduction_band_eV": null}, {"charges": "+1/-1", "above_valence_band_eV": null, "below_conduction_band_eV": null}], "formation_energy_with_fermi_level_at_valence_band_top_eV": {"+2": 0.35, "+1": null, "-1": 3.21}, "formation_energy_with_fermi_level_in_mid_gap_eV": 0.69, "growth_for_these_energies": {"favours_the_defect": "most", "chemical_potentials_from_elements_at_0_K_eV": {"Li": -3.24}, "in_equilibrium_with": ["O₂ gas at 1000 K and 1 bar", "solid LiTaO₃ from the Materials Project", "solid LiNb₃O₈ from the Materials Project"]}, "opposite_growth": {"chemical_potentials_from_elements_at_0_K_eV": {"Li": -1.74}, "in_equilibrium_with": ["solid LiTaO₃ from the Materials Project", "solid Li₃NbO₄ from the Materials Project", "solid LiNbO₂ from the Materials Project"], "adds_to_formation_energy_eV": 1.5}, "unpaired_electrons": {"+2": 1, "+1": 0, "-1": 0}}, "ground_state": {"method": "r²SCAN", "program": "our DFT code", "energy_above_hull_meV_per_atom": 0, "magnetic_order": "none"}, "notes_on_the_results": {"notes": ["Charges from +3 to −1 were calculated, in a supercell of 80 atoms whose images lie 10.3 Å apart. There, at one mean-value k-point, away from Γ, VASP relaxed 42 defect structures with PBEsol, and then, with r²SCAN, the best at each charge that the defect held. A relaxation stops, often at its first step in the second functional, once it is predicted to gain under 4 meV more in the first or 8 meV in the second, and that gain is counted. One that runs out of steps may have up to 50 meV left. The size correction (after Kumagai and Oba) uses a static permittivity of 25 to 40 by axis. Each of three sites of Li had its own search through the charges. The numbers here are for the site Li1, on which the defect costs least in r²SCAN, to within 0.1 eV, in mid-gap. Of the four sites that Li has, only three were calculated.", "Aligned by the mean electrostatic potential, HSE06's valence-band top lies 0.72 eV below r²SCAN's, and its conduction-band bottom 0.37 eV above r²SCAN's, whose gap is 3.95 eV with the supercell's settings. These values leave out spin–orbit coupling, which narrows the ground state's gap by 0.05 eV. Unless it is said below, a deep level stays put while those edges move, so its depth changes by that edge's shift.", "With r²SCAN, VASP also relaxed the states that are stable or nearly so in a larger supercell, of 160 atoms whose images lie 12.7 Å apart, and corrected them likewise. That changed their energies by +0.09 eV at +2, +0.03 eV at +1, +0.03 eV at 0 with the hole trapped and 0.00 eV at −1. The results include those changes, while the structures, the relaxation that follows a capture and any other state's energy are the first cell's. Counting from the valence-band top, the first cell alone gave (+2/−1) at 0.98 eV. Not all of that is settled.", "At a charge of −1, its 6 nearest O (at first 2.04 to 2.26 Å away) move about 0.1 Å outwards. At a charge of +2, with one unpaired electron and 85% of the atoms' spin on two O, its 6 nearest O (at first 2.04 to 2.26 Å away) move by up to 0.2 Å outwards and 0.4 Å inwards.", "The following capture's numbers are only for information, and aren't settled, since one of its two states is never stable. At a charge of 0 the defect can capture an electron from the conduction-band bottom, which frees 4.17 eV. The atoms then move, by 3.0 amu^½ Å in mass-weighted distance, and give 1.37 eV to phonons, so the emission peaks at 2.80 eV. Of that relaxation, 0.34 eV is the correction for the cell's size, mostly for the ions' polarisation beyond it. The motion and its forces are only those within the cell. By the forces that set off that motion, the phonons' mean energy is 52 meV, and so the Huang–Rhys factor is 26. That makes the band 0.63 eV wide at half its height in the cold, and 0.72 eV at 300 K. The two states' parabolas cross 1.4 eV up, which is the classical barrier to capture without light. Any error in HSE06's gap passes into these energies. This capture is at the level (0/−1), 0.87 eV above the valence-band top and 4.17 eV below the conduction-band bottom. That isn't among the levels above, since the state at a charge of 0 misses being stable by 0.09 eV where it comes nearest. In that state the hole traps itself. 74% of its orbital is on one O. The O's bond to Nb, of 1.90 Å, lengthens by 0.25 Å, its bond to Li, of 2.00 Å, hardly changes, and its bond to Ta, of 2.06 Å, lengthens by 0.11 Å.", "The levels on the other sites are only for information, and are from r²SCAN's energies in the first supercell, counted from HSE06's valence-band top. On Li2 it costs as much in mid-gap, and has (+2/−1) at 1.04 eV. On Li4 it costs 0.01 eV more in mid-gap, and has (+3/−1) at 1.14 eV.", "The closed shell at a charge of +1 came out unstable beside a stable open one, from whose structure it wasn't started. So a lower form or spin of it may have been missed, and its energy and levels aren't settled.", "These numbers aren't settled, and are only for information. The charges that came out stable are +2 and −1. With the Fermi level at the valence-band top, the formation energy came out at 1.47 eV at a charge of +1. Counted from the valence-band top, the runs put the level (+2/−1) at 0.95 eV.", "With the Fermi level at the valence-band top, the formation energy is 2.34 eV at a charge of 0. By these runs that charge is never stable.", "O₂ is taken as no richer than at 1000 K and 1 bar, and all else is at 0 K. With the Fermi level less than 1.83 eV below the conduction-band bottom its energy is below zero, so it would form until it had pushed the Fermi level back.", "Its structure at a charge of +1 isn't described here, and may differ by bonds that are broken or made. An element's sites are numbered in the order in which the structure lists them. In such a compound of Nb and Ta, HSE06's gap may be too wide as well as too narrow, and the levels' depths err with it. The edges' error also passes into the formation energies of charged states, and of those with a shallow or localised carrier."]}, "run_times": {"this_property": ["Our DFT code, HSE06 single point with band energies (40 atoms, 3×3×3 k-mesh, bands at 6 k-points): 4.4 min on 16 vCPUs (AMD EPYC).", "Our DFT code, r²SCAN single point with band energies (40 atoms, 54 k-points, bands at 4 k-points): 17 s on 16 vCPUs (AMD EPYC).", "Our DFT code, r²SCAN DFPT Γ-point phonons, permittivity and Born charges with their ground state (40 atoms, 3×3×3 k-mesh, further k-points of its own for the field's response): 2.0 min on 16 vCPUs (AMD EPYC).", "pydefect, finite-size charge corrections, 73 runs: 2 to 3 s each on 4 vCPUs, summing to 3.0 min.", "Its runs, timed or not, include those on the perfect crystal, and any on an element, but not those behind its hull of competing phases."]}}